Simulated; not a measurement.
{"formula": "TiV3Al2", "space_group": "P4/nmm", "property": "magnetic ground state among collinear orders", "method": {"name": "r²SCAN", "program": "dft", "known_error": "On metals of V to Ni other than oxides and halides in our tests, it told rightly whether a magnet has a net moment or is an antiferromagnet in 82 of 96, made strong magnets' net moments 14% too large on average, and gave moments to 13 of 22 that have no magnetic order. Its competing phases and elements may have used any of our builds. Put on one zero, their energies agreed within 0.13 meV per atom in nine of ten, but about one magnetic run in fifty ended in another state."}, "notes": ["The moments are spins alone, and a site's is that within a sphere whose radius is about 0.4 of its atom's shortest bond.", "A label such as V1 counts that element's sites, in the structure's order.", "Plain r²SCAN's moments in the antiferromagnetic metals that we tested were about right where the measured ones are large, but 1 to 2 μB too high where those are about 2 μB or less. Plain r²SCAN also gives moments, small or large, to many metals that have no magnetic order.", "r²SCAN's large moments on V made several metals' volumes over 5% too large in our tests."], "caution": "Some of these results are doubtful; see the notes after them.", "values": {"magnetic_order": "antiferromagnetic", "kind_of_order_is_decided_in_this_method": true, "net_moment_μB_per_formula_unit": 0.0, "site_moments_μB": {"Ti": [0.61, -0.61], "V1": [1.29, -1.29], "V2": [1.65, -1.65]}, "list_of_orders": [{"order": "the ground state's order (spins opposed in all of the V1–V2 pairs at 2.60 Å, all of the V2–V2 pairs at 3.05 Å and all of the Ti–V1 pairs at 3.20 Å)", "energy_meV_per_magnetic_atom": -41}, {"order": "spins opposed in all of the V1–V2 pairs at 2.60 Å, all of the V2–V2 pairs at 3.05 Å and none of the Ti–V1 pairs at 3.20 Å (0.4 μB on Ti)", "energy_meV_per_magnetic_atom": -23}, {"order": "spins opposed in all of the V1–V2 pairs at 2.60 Å, none of the V2–V2 pairs at 3.05 Å and all of the Ti–V1 pairs at 3.20 Å", "energy_meV_per_magnetic_atom": 0}]}, "structure": {"origin_choice": 2, "cell": {"a": 4.487, "c": 8.996}, "sites": [["Ti", "2c", 0.25, 0.25, 0.1739], ["V", "2c", 0.25, 0.25, 0.8198], ["V", "4f", 0.75, 0.25, 0.3283], ["Al", "2a", 0.75, 0.25, 0], ["Al", "2c", 0.25, 0.25, 0.5045]], "relaxed_in": "r²SCAN", "starting_structure": "a calculated one from the Alexandria database"}, "ground_state": {"method": "r²SCAN", "program": "dft", "energy_above_hull_meV_per_atom": 85}, "notes_on_the_results": {"notes": ["By their coarse meshes of k-points, the list's energies can be several meV off.", "Spins are opposed in all of the V1–V2 pairs at 2.61 Å and in all of the V2–V2 pairs at 3.09 Å.", "This is the lowest state found from 60 collinear starts. The list's distances and energies, per V, are from rougher runs with fewer k-points, on the structure relaxed from parallel spins. With the two compared states relaxed and with the full k-points, this state lies 44 meV per V below the state that parallel spins led to. Some spins of a parallel start turned over by themselves, so there is no relaxed parallel state to compare with. The list leaves out further states, from +10.2 up."]}}